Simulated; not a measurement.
{"formula": "CaTa4O11", "space_group": "P6_322", "property": "electric field gradients and quadrupole couplings", "method": {"name": "r²SCAN", "program": "dft", "known_error": "In our tests on 74 crystals, 83 quadrupole couplings of various elements lay typically 10% from the measured ones, and within 25% four times in five, though small ones can be far off."}, "notes": ["The gradients are for atoms at rest. Vzz is the tensor's principal value of largest size. A coupling is the size of eQVzz/h, for the isotope's tabulated quadrupole moment Q (Stone, IAEA, INDC(NDS)-0833, 2021). A site's number counts its element's sites in the structure's order.", "Spin–orbit coupling is left out, which can move the gradients at and beside Ta. In our tests it moved some heavy elements' by next to nothing, and Bi's in Bi₂Se₃ by over half.", "The remaining notes are on the crystal's structure and ground state.", "In a wide-gap oxide of Ti, V, Nb, Ta, Mo or W, the gap in r²SCAN is typically 0 to 15% below the measured edge of absorption, by our tests.", "With spin–orbit coupling a gap in r²SCAN is usually too narrow, so it needn't be nearer the real one than the gap without."], "structure": {"cell": {"a": 6.221, "c": 12.287}, "sites": [["Ca", "2c", "1/3", "2/3", 0.25], ["Ta", "2d", "1/3", "2/3", 0.75], ["Ta", "6g", 0.6415, 0, 0], ["O", "4f", "1/3", "2/3", 0.034], ["O", "6g", 0.2457, 0, 0], ["O", "12i", 0.0545, 0.4343, 0.6557]], "relaxed_in": "r²SCAN", "starting_structure": "a measured one from the Crystallography Open Database"}, "values": {"sites": {"Ca": {"Vzz_1e21_V_per_m2": 0.21, "asymmetry": 0.0, "isotope": "43Ca", "quadrupole_coupling_size_MHz": 0.208, "highest_NQR_line_MHz": 0.045}, "Ta1": {"Vzz_1e21_V_per_m2": -8.16, "asymmetry": 0.0, "isotope": "181Ta", "quadrupole_coupling_size_MHz": 625, "highest_NQR_line_MHz": 134}, "Ta2": {"Vzz_1e21_V_per_m2": 30.1, "asymmetry": 0.39, "isotope": "181Ta", "quadrupole_coupling_size_MHz": 2308, "highest_NQR_line_MHz": 487}, "O1": {"Vzz_1e21_V_per_m2": -1.94, "asymmetry": 0.0, "Vzz_axis": "along c", "isotope": "17O", "quadrupole_coupling_size_MHz": 1.2, "highest_NQR_line_MHz": 0.36}, "O2": {"Vzz_1e21_V_per_m2": 2.83, "asymmetry": 0.37, "Vzz_axis": "at 14° to its shortest bond (to Ta)", "isotope": "17O", "quadrupole_coupling_size_MHz": 1.75, "highest_NQR_line_MHz": 0.512}, "O3": {"Vzz_1e21_V_per_m2": -2.57, "asymmetry": 0.37, "Vzz_axis": "at 74° to its shortest bond (to Ta)", "isotope": "17O", "quadrupole_coupling_size_MHz": 1.59, "highest_NQR_line_MHz": 0.465}}}, "ground_state": {"method": "r²SCAN", "program": "dft", "energy_above_hull_meV_per_atom": 0, "magnetic_order": "none"}, "notes_on_the_results": {"notes": ["By Löwdin's projections, O1's p orbital along the axis of Vzz holds 1.71 electrons, and the two across it 1.64 each on average; O2's p orbital along the axis of Vzz holds 1.59 electrons, and the two across it 1.68 each on average; O3's p orbital along the axis of Vzz holds 1.70 electrons, and the two across it 1.64 each on average. These counts move charge from anions to cations, so they compare only between sites with like neighbours, and to about 0.03 electron. So small an imbalance says little about the gradient."]}, "run_times": {"this_property": ["r²SCAN single point with electric field gradients (32 atoms, 108 k-points): 27 s on 4 vCPUs (AMD EPYC).", "r²SCAN single point (32 atoms, 108 k-points): 62 s on 4 vCPUs (Intel Xeon).", "Together these used 5.9 vCPU-minutes."]}}